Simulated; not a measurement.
{"formula": "Ca2FeIr3Si4", "space_group": "P-4m2", "property": "altermagnetism and spin splitting", "method": {"name": "r²SCAN", "program": "dft", "known_error": "Its classing of a given order agreed with a second analysis for all 137 antiferromagnets in our tests, so it is as sure as the calculated order and structure."}, "notes": ["In the calculated order, spins are opposed in half of the Fe–Fe pairs at 4.08 Å and in all at 5.76 Å. The real crystal's pattern can be another.", "The values leave out spin–orbit coupling.", "The remaining notes are on the crystal's structure and ground state.", "r²SCAN puts the magnetic metals Cr, Fe and Co too low in energy beside many of their compounds, so one that has been made can seem unstable, most of all where that element is among its competing phases.", "r²SCAN can give a metal moments that are too large, or that the real one lacks, and can choose the wrong order."], "caution": "The crystal's structure or ground state is in some doubt; see the notes after the results.", "values": {"is_altermagnet": false, "largest_spin_moment_within_a_sphere_μB": 2.07}, "structure": {"cell": {"a": 4.076, "c": 9.97}, "sites": [["Ca", "2g", 0, 0.5, 0.2486], ["Fe", "1a", 0, 0, 0], ["Ir", "1b", 0.5, 0.5, 0], ["Ir", "2g", 0, 0.5, 0.6285], ["Si", "1c", 0.5, 0.5, 0.5], ["Si", "1d", 0, 0, 0.5], ["Si", "2g", 0, 0.5, 0.8756]], "relaxed_in": "r²SCAN", "starting_structure": "a calculated one from the Alexandria database"}, "ground_state": {"method": "r²SCAN", "program": "dft", "energy_above_hull_meV_per_atom": 81, "magnetic_order": "antiferromagnetic"}, "notes_on_the_results": {"notes": ["It isn't an altermagnet, since a translation takes one spin's atoms to the other's, which makes the two spins' bands the same at every k-point. None of the orders that were searched is one.", "The remaining notes are on the crystal's structure and ground state.", "In its magnetic order, a distortion strains the crystal by up to 0.6% and shifts atoms by up to 0.02 Å, which is averaged out in the structure that is given."]}}